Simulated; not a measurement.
{"material": "amorphous Sc₄₆Al₃₃La₂₁ oxide", "nominal_atomic_percent": {"Al": 13.2, "La": 8.4, "O": 60.0, "Sc": 18.4}, "how_its_cells_were_made": "The learned potential PET-MAD-S 1.6 cooled 6 melts of about 100 atoms (starting temperature 3600 to 3900 K) at 78 to 86 K/ps, with its pressure corrected to DFT's, to 45% of their starting temperature, and then to 300 K in a few ps. VASP, in r²SCAN+rVV10 without spin, then relaxed each glass's atoms and volume at 0 K. Springs kept the hot anions from pairing. So fast a quench leaves more disorder than a real glass has, and the composition may really crystallise or unmix.", "cell": "Number 6 of 6. One cell's values scatter about the glass's.", "atoms_in_the_cell": {"Al": 13, "La": 8, "O": 60, "Sc": 19}, "structure": {"method": "A learned potential's quench, last relaxed in r²SCAN+rVV10 by our DFT code.", "cubic_cell_side_angstrom": 10.882, "positions_angstrom": {"Al": [[0.65, 2.26, 4.51], [3.83, 5.66, 0.95], [2.73, 3.23, 8.43], [10.49, 3.04, 9.28], [0.25, 0.14, 9.54], [7.57, 7.67, 5.28], [2.73, 2.51, 5.91], [6.06, 0.97, 2.64], [2.62, 0.2, 0.63], [0.85, 4.85, 6.24], [9.88, 7.18, 7.19], [1.44, 9.36, 3.02], [4.99, 5.96, 5.33]], "La": [[1.38, 3.32, 1.02], [9.76, 0.43, 2.81], [5.38, 2.69, 0.03], [7.01, 4.93, 3.0], [8.32, 0.84, 8.84], [2.48, 8.15, 10.61], [5.7, 2.5, 7.17], [2.43, 7.7, 6.45]], "O": [[2.34, 4.08, 6.86], [2.37, 5.35, 10.8], [1.35, 10.59, 1.77], [2.93, 9.26, 3.9], [6.52, 0.05, 1.17], [5.28, 4.44, 4.56], [8.76, 7.37, 8.48], [7.49, 0.49, 3.58], [9.68, 10.09, 9.88], [10.77, 0.4, 7.85], [1.89, 10.54, 9.92], [4.27, 3.84, 8.96], [4.33, 1.02, 3.05], [3.28, 7.08, 1.93], [2.49, 9.91, 6.69], [6.05, 2.73, 2.33], [7.0, 8.62, 10.07], [5.48, 0.7, 9.27], [4.32, 2.17, 5.32], [0.01, 8.43, 6.41], [5.13, 10.87, 6.39], [8.39, 6.48, 0.54], [0.03, 2.51, 2.86], [3.12, 1.77, 7.61], [2.42, 6.8, 8.58], [4.81, 6.53, 6.97], [6.09, 7.85, 1.88], [9.13, 8.91, 1.59], [0.12, 7.32, 10.56], [5.55, 5.02, 0.96], [9.43, 2.81, 7.95], [8.52, 3.62, 4.07], [0.78, 7.73, 2.77], [3.86, 9.84, 0.7], [5.57, 9.7, 3.98], [3.57, 6.67, 4.55], [2.17, 3.36, 4.35], [0.43, 5.18, 2.13], [4.44, 6.87, 10.53], [0.15, 9.78, 4.13], [8.32, 8.9, 4.28], [7.62, 1.13, 6.59], [3.11, 1.86, 0.45], [10.75, 3.6, 5.55], [10.55, 1.66, 10.35], [6.44, 5.95, 9.07], [7.41, 4.01, 6.86], [9.92, 4.58, 9.89], [7.19, 2.94, 9.49], [10.12, 1.18, 5.04], [8.95, 6.75, 5.78], [0.12, 5.82, 7.51], [1.29, 3.52, 9.28], [1.81, 1.1, 5.25], [3.24, 4.45, 2.2], [7.03, 8.74, 6.57], [4.66, 8.97, 8.76], [9.19, 6.29, 3.27], [6.24, 6.87, 4.49], [0.81, 6.01, 4.89]], "Sc": [[0.77, 5.69, 9.51], [9.07, 8.27, 10.29], [8.06, 4.55, 8.69], [6.91, 10.44, 5.41], [8.84, 2.72, 5.94], [5.52, 9.95, 10.51], [10.12, 6.82, 1.56], [4.55, 8.09, 3.24], [4.27, 5.86, 8.82], [7.35, 9.26, 2.43], [6.45, 7.86, 8.23], [0.5, 10.59, 6.13], [4.17, 3.09, 3.5], [2.08, 5.98, 3.19], [10.21, 4.61, 3.75], [3.87, 0.01, 4.74], [3.9, 10.66, 7.96], [6.47, 6.71, 0.18], [10.21, 7.86, 4.41]]}}, "density": {"method": "The volume that VASP's r²SCAN+rVV10 gave after the learned potential's quench.", "known_error": "It was 4% from the measured density (root mean square) in 45 oxide glasses and dense films.", "g_per_cm3": 4.22}, "thermal_conductivity": {"method": "Calculated by the harmonic theory of Allen and Feldman, in r²SCAN+rVV10 without spin, by our plane-wave PAW DFT code. That relaxed the cell's atoms again at its volume, to 0.003 eV/Å, and found its force constants by perturbation theory, at 500 eV and Γ. They were interpolated to 4×4×4 wavevectors, with the long-ranged forces of the Born charges. A mode's diffusivity sums its couplings to the others by the heat flux, and we gave that sum's delta function a Gaussian's standard deviation of 1.2 meV, which is four spacings of the lower half of the modes. The modes have Bose–Einstein statistics, and the structure is frozen at every temperature. Anharmonicity, the long free paths of sound waves, any electrons' heat and a film's interfaces are left out.", "known_error": "It usually reads low, and it failed its check on films. For about 55 bulk oxide glasses at room temperature, it gave a median 0.8 of the measured value, and 0.65 to 1.1 for eight in ten. About a quarter of those were measured as diffusivities, which we multiplied by our own heat capacities. For 19 oxide and nitride films the median was 0.8 too, but that range was 0.5 to 1.6, and it predicted the changes between one laboratory's films no better than assuming none. In–Zn and In–Ga–Zn oxides read 0.45 to 0.75, and no oxide of Hf or Zr could be checked. Other temperatures are nearly unchecked, and the cold values can be much lower still, as Si₃N₄'s was at 100 K.", "at_300_k_w_per_m_k": 1.01, "along_x_y_and_z_at_300_k_w_per_m_k": [0.988, 0.961, 1.08], "by_temperature_w_per_m_k": {"100 K": 0.447, "150 K": 0.666, "200 K": 0.824, "250 K": 0.934, "300 K": 1.01, "400 K": 1.11, "500 K": 1.16, "600 K": 1.19}}, "dielectric_response": {"method": "Perturbation theory in r²SCAN+rVV10 by our DFT code, on a shifted 2×2×2 mesh, with the ions' part from the harmonic modes at Γ. One soft mode can dominate that part in a cell.", "known_error": "These weren't themselves checked against measurements. In 356 oxide cells both constants were a median 2% above those of a method in VASP, whose static constant erred by about 25% against measured oxides. That one was 1.6 to 1.8 times too high for five of nine films with much La or Zr, and only 0.4 to 0.6 of the four highest measured constants, those of Nb₂O₅, SrTa₂O₆, LaLuO₃ and a bismuth borate.", "electronic_dielectric_constant": 3.79, "static_dielectric_constant": 17.4, "mean_born_charges_e": {"Al": 2.69, "La": 4.07, "O": -2.27, "Sc": 3.61}}, "run_times": ["r²SCAN+rVV10 relaxation, perturbation theory with a field and Allen–Feldman sums in our DFT code (100 atoms): 562 s on 16 vCPUs (AMD EPYC)."]}